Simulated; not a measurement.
{"subject": "a clean grain boundary", "material": "Ta (bcc)", "boundary": "Σ49 (853)[-111] symmetric tilt boundary", "method": "Plane-wave PAW DFT in our DFT code, at 0 K, without vibrations or spin–orbit coupling. The cell is a periodic bicrystal of 92 atoms, with two equivalent boundaries about 15 Å apart. r²SCAN relaxed its atoms (to 0.01 eV/Å, from a shaken start in place of the program's test for saddles) and its third vector, with the other two held at r²SCAN's bulk lattice. The boundary's energy is the bicrystal's excess over the perfect crystal, on the same k-points in the plane. The work of separation is the energy to part one boundary into two faces in the same repeat, so it has no plastic work and no larger reconstruction. The faces are as the cut leaves them, and may keep part of the boundary. r²SCAN relaxed the faces on a coarser mesh, and their energy is on the bicrystal's. The values in PBEsol and RPBE are single points on r²SCAN's structures, scaled evenly to each method's own bulk volume. The bicrystal's mesh has 60 k-points, a Gaussian smearing of 0.15 eV is extrapolated to none, and the smooth cutoff's middle is 450 eV in r²SCAN, 450 eV in PBEsol and 450 eV in RPBE. The search for lower electronic states was on for these energies.", "search": "Potentials only proposed the structures. 1,333 trials, many with annealing, varied the grains' slide and the boundary's number of atoms, in repeats of up to 2 coincidence cells. Most ran on the learned potential NEP89, and the learned potential PET-MAD ranked the best. The first two searches, which were independent, ended on the same energy. r²SCAN relaxed 3 candidates, and this is the lowest that ended soundly, or the simplest within 0.003 J/m² plus 0.7% of it. The cut is the weakest that the potential found among 71 flat and wavy ones, with the two weakest compared in r²SCAN.", "lab_check": "This sort missed its lab check, of clean boundaries in metals. The median of three of our higher-energy boundaries stood for a polycrystal. The energies were measured hot, and ours are at 0 K. Works of separation are unchecked.", "our_tests": "These are of samples from all our crystals. Of 62 boundaries searched again, about three times as long and from other seeds, 4 fell by 3 to 5% in energy and no other by over 1%. In 30, grains 1.7 times as thick changed the energy by 1.3% on average (at most 6.5%), and the excess volume by 0.03 Å (10% of its mean). Relaxing 13 again, with no symmetry and the program's own tolerances and test for saddles, left 12 within 0.5%, while one grain of the other transformed. On six, VASP's r²SCAN was within 3% of our DFT code's in the work of separation, and in the energy within 4%, or 0.003 J/m² for a twin of 0.02.", "geometry": {"relation": "The upper grain is the lower one turned by 180° about the boundary's normal.", "disorientation_deg": 43.6, "lower_grain's_directions": {"x": "[-111]", "y": "[2 -11 13]"}, "r²SCAN_lattice_constants_A": [3.305, 3.305, 3.305], "in_series": ["symmetric tilt about [-111], at 43.6° (the tilt angle, which is 0° on (110))"]}, "boundary_energy_J_m2": {"r²SCAN": 1.102, "PBEsol": 1.142, "RPBE": 1.036}, "work_of_separation_J_m2": {"r²SCAN": 4.59, "PBEsol": 4.66, "RPBE": 3.93}, "agreement": "The methods agree on the sign of the boundary's energy, and span 10% of r²SCAN's value. The methods agree on the sign of the work of separation, and span 16% of r²SCAN's value.", "r²SCAN_plain_faces": {"about": "r²SCAN relaxed the perfect crystal's slab, 14 Å thick or more and in its smallest repeat, at the flat cut on this plane that the potential found weakest. Where the grains' planes differ, it's the mean of their two slabs. The work to those faces is the work of that cleaving less the boundary's energy.", "work_of_cleaving_the_perfect_crystal_J_m2": 5.72, "work_of_separation_to_those_faces_J_m2": 4.62}, "r²SCAN_form": {"about": "A bond joins atoms within 3.99 Å. An atom is disturbed if its nearest shells, of twelve or more atoms, lie, as a root mean square, over a tenth of the shortest bond from their places in either grain. A hole's radius is the distance from its middle to the nearest nucleus. Counts are for one boundary.", "excess_volume_A3_per_A2": 0.06, "repeat_in_coincidence_cells": 1, "repeat's_area_A2": 54.1, "the_boundary's_plane_is": "a glide plane", "disturbed_atoms_per_nm2": 29.6, "net_bonds_missing_per_nm2": 0.0, "bonds_cut_in_separation_per_nm2": 59.2, "shortest_distances_A": {"bicrystal": {"Ta–Ta": 2.61}, "bulk": {"Ta–Ta": 2.86}}, "roomiest_hole's_radius_A": {"bicrystal": 2.03, "bulk": 1.85}}, "r²SCAN_sites": {"about": "The 12 most disturbed of the boundary's unlike sites, and then the bulk's.", "columns": ["element", "height_over_the_boundary_A", "in_each_repeat", "bonds", "shortest_bond_A", "mean_bond_A", "voronoi_volume_A3", "bader_charge_e"], "rows": [["Ta", 0.49, 2, 13, 2.61, 3.01, 17.4, -0.2], ["Ta", 1.89, 2, 13, 2.67, 2.99, 17.3, -0.12], ["Ta", 2.12, 2, 15, 2.73, 3.19, 19.7, 0.09], ["Ta", 0.59, 2, 14, 2.77, 3.1, 18.4, -0.04], ["Ta", 1.94, 2, 14, 2.82, 3.05, 18.2, 0.09], ["Ta", 0.87, 2, 15, 2.86, 3.17, 19.6, 0.12], ["Ta", 0.75, 2, 14, 2.74, 3.04, 17.5, -0.02], ["Ta", 3.44, 2, 14, 2.78, 3.1, 18.3, -0.04], ["Ta", 3.01, 2, 14, 2.61, 3.07, 17.9, -0.03], ["Ta", 4.33, 2, 14, 2.67, 3.06, 17.8, -0.03], ["Ta", 2.16, 2, 14, 2.74, 3.05, 18.0, 0.03], ["Ta", 5.04, 2, 14, 2.78, 3.08, 18.5, 0.02], ["Ta", "bulk", null, 14, 2.86, 3.05, 18.0, 0.0]]}, "r²SCAN_other_forms": [{"repeat_in_coincidence_cells": 1, "boundary_energy_J_m2": 1.132, "excess_volume_A3_per_A2": 0.07}, {"repeat_in_coincidence_cells": 1, "boundary_energy_J_m2": 1.138, "excess_volume_A3_per_A2": 0.07}], "r²SCAN_structure": {"about": "The relaxed bicrystal, in Cartesian Å. One boundary lies at z = 15.42, and the other at about 0.", "cell": [[2.862, 0.0, 0.0], [0.954, 18.889, 0.0], [0.0, 0.0, 30.842]], "atoms": ["Ta 2.37 4.97 0.49", "Ta 2.75 0.33 0.59", "Ta 0.85 12.01 0.75", "Ta 0.95 7.46 0.87", "Ta 2.87 14.51 1.89", "Ta 0.98 2.71 1.94", "Ta 1.80 17.01 2.12", "Ta 2.81 9.83 2.16", "Ta 2.99 5.30 3.01", "Ta 1.87 12.28 3.38", "Ta 2.83 0.55 3.44", "Ta 1.89 7.75 3.78", "Ta 1.01 14.87 4.33", "Ta 1.96 3.08 4.56", "Ta 0.94 10.16 4.91", "Ta 2.82 17.38 5.04", "Ta 1.00 5.63 5.58", "Ta 2.87 12.68 5.98", "Ta 0.96 0.94 6.13", "Ta 2.85 8.11 6.56", "Ta 1.92 15.27 6.86", "Ta 2.87 3.45 7.20", "Ta 1.92 10.56 7.63", "Ta 0.94 17.78 7.79", "Ta 1.90 5.99 8.22", "Ta 0.95 13.06 8.56", "Ta 1.92 1.33 8.86", "Ta 0.95 8.51 9.29", "Ta 2.86 15.66 9.45", "Ta 0.90 3.82 9.85", "Ta 2.90 10.95 10.38", "Ta 1.92 18.17 10.51", "Ta 2.81 6.36 10.86", "Ta 1.85 13.47 11.09", "Ta 2.88 1.69 11.64", "Ta 1.94 8.89 11.98", "Ta 0.99 16.05 12.05", "Ta 1.78 4.15 12.41", "Ta 2.91 18.51 13.26", "Ta 1.06 11.32 13.30", "Ta 0.93 6.73 13.48", "Ta 2.85 13.82 13.53", "Ta 0.96 1.98 14.55", "Ta 2.01 16.33 14.67", "Ta 2.02 9.12 14.83", "Ta 2.40 4.47 14.93", "Ta 1.45 13.92 15.91", "Ta 1.07 18.56 16.01", "Ta 2.96 6.88 16.18", "Ta 2.86 11.43 16.29", "Ta 0.95 4.38 17.31", "Ta 2.84 16.18 17.36", "Ta 2.02 1.87 17.54", "Ta 1.00 9.06 17.58", "Ta 0.82 13.59 18.43", "Ta 1.95 6.60 18.80", "Ta 0.98 18.34 18.86", "Ta 1.93 11.14 19.20", "Ta 2.81 4.02 19.75", "Ta 1.86 15.81 19.99", "Ta 2.88 8.73 20.33", "Ta 1.00 1.51 20.46", "Ta 2.81 13.26 21.00", "Ta 0.95 6.21 21.40", "Ta 2.86 17.95 21.55", "Ta 0.96 10.78 21.98", "Ta 1.90 3.62 22.28", "Ta 0.94 15.44 22.62", "Ta 1.90 8.33 23.05", "Ta 2.87 1.11 23.22", "Ta 1.92 12.89 23.64", "Ta 2.87 5.82 23.98", "Ta 1.90 17.56 24.28", "Ta 2.87 10.38 24.71", "Ta 0.96 3.23 24.87", "Ta 2.91 15.07 25.27", "Ta 0.91 7.94 25.80", "Ta 1.89 0.72 25.93", "Ta 1.01 12.53 26.28", "Ta 1.96 5.42 26.51", "Ta 0.94 17.20 27.07", "Ta 1.88 10.00 27.40", "Ta 2.82 2.84 27.47", "Ta 2.04 14.74 27.83", "Ta 0.91 0.38 28.69", "Ta 2.75 7.57 28.72", "Ta 2.88 12.16 28.90", "Ta 0.96 5.07 28.95", "Ta 2.86 16.91 29.97", "Ta 1.81 2.56 30.09", "Ta 1.79 9.77 30.25", "Ta 1.41 14.42 30.35"]}, "notes_on_the_results": {"doubts": ["In r²SCAN the cleaved cell is spin-polarised."]}, "run_times": ["search for the boundary's low forms, on the learned potential NEP89 (in LAMMPS) and the learned potential PET-MAD, 2 runs: 419 to 455 s each on 16 vCPUs (AMD EPYC, Intel Xeon).", "r²SCAN relaxation of the bulk, in our DFT code (1 atoms): 16 s on 16 vCPUs (AMD EPYC).", "r²SCAN relaxation of one form of the boundary, with single points of it and of the perfect crystal, in our DFT code, 3 runs (90 to 92 atoms): 832 to 952 s each on 16 vCPUs (AMD EPYC, Intel Xeon).", "r²SCAN single points of the bicrystal and the perfect crystal, in our DFT code (92 atoms): 88 s on one H100.", "search for the weakest cut, on the learned potential PET-MAD (92 atoms): 60 s on 16 vCPUs (Intel Xeon).", "r²SCAN relaxation and single point of the cleaved cell, in our DFT code, 2 runs (92 atoms): 145 to 305 s each on one H100.", "PBEsol relaxation of the bulk, in our DFT code (1 atoms): 15 s on 16 vCPUs (AMD EPYC).", "PBEsol single points of the bicrystal and the perfect crystal, in our DFT code (92 atoms): 915 s on 16 vCPUs (Intel Xeon).", "PBEsol single point of the cleaved cell, in our DFT code (92 atoms): 40 s on one H100.", "RPBE relaxation of the bulk, in our DFT code (1 atoms): 19 s on 16 vCPUs (AMD EPYC).", "RPBE single points of the bicrystal and the perfect crystal, in our DFT code (92 atoms): 1,102 s on 16 vCPUs (Intel Xeon).", "RPBE single point of the cleaved cell, in our DFT code (92 atoms): 43 s on one H100.", "r²SCAN single points of the bicrystal and the perfect crystal, in our DFT code, 2 runs (90 to 92 atoms): 1,641 to 5,555 s each on 16 vCPUs (Intel Xeon).", "search for the perfect crystal's weakest flat cut, on the learned potential PET-MAD (42 atoms): 39 s on 8 vCPUs (AMD EPYC).", "r²SCAN relaxation and single point of the cleaved cell, in our DFT code (42 atoms): 4,982 s on 16 vCPUs (Intel Xeon)."]}